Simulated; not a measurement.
{"formula": "Co2Ni6Cu3", "space_group": "R-3m", "property": "orbital make-up of the electronic states", "method": {"name": "r²SCAN, with Löwdin's projections of the states", "program": "our DFT code", "known_error": "In our tests on 61 crystals, our DFT code and VASP agreed within 0.05 eV on a centre and 1 point on a share nine times in ten, but another choice of orbitals often changes a share by 10 to 60% of itself, and typically moves a centre by 0.1 eV, or by 0.3 for an early metal's d and 0.7 for a metal's p."}, "notes": ["Our DFT code projects the states on free atoms' orbitals, made orthogonal by Löwdin's method, and our own script averages over energy, so counts and shares are approximate.", "A shell's centre is the mean energy of the middle 80% of its filled states, over all its element's atoms, and its marks are the means around their 10% and 90% points. Its count includes its share of the bonds, so a formally empty shell has one too.", "Energies are from the Fermi level, and states are counted down to −12 eV. A shell may have gaps between its marks, so its centre is a mean and needn't be a level. Weight in a distant band can pull a mark far out, and the centre too.", "Densities of states are of both spins, and are converged to about 5%, except beside narrow peaks and in dips. Those at the Fermi level are averaged over about 0.1 eV, so beside a steep edge they take in its tail.", "The rest of the states lies in shells that aren't named, such as most elements' outer s, or in no orbital, as between the atoms. Most metals' empty p shells aren't projected on, so their neighbours' counts and shares take in part of that weight.", "The remaining notes are on the crystal's structure and ground state.", "r²SCAN puts the magnetic metals Cr, Fe and Co too low in energy beside many of their compounds, so one that has been made can seem unstable, most of all where that element is among its competing phases.", "r²SCAN can give a metal moments that are too large, or that the real one lacks, and can choose the wrong order."], "caution": "The crystal's structure or ground state is in some doubt; see the notes after the results.", "values": {"filled_shells": {"Co 3d": {"electrons_per_atom": 7.7, "centre_eV": -3.0, "lower_mark_eV": -5.1, "upper_mark_eV": -0.9}, "Ni 3d": {"electrons_per_atom": 8.8, "centre_eV": -2.14, "lower_mark_eV": -4.2, "upper_mark_eV": -0.6}, "Cu 3d": {"electrons_per_atom": 9.8, "centre_eV": -3.05, "lower_mark_eV": -4.6, "upper_mark_eV": -1.4}}, "states_at_the_fermi_level_per_eV_per_atom": 0.77, "mean_states_per_eV_per_atom_in_ranges_from_the_fermi_level": {"−1.5 to 0 eV": 1.59, "−0.3 to 0 eV": 0.87, "0 to 0.3 eV": 0.88, "0 to 1.5 eV": 0.65}, "shares_at_the_fermi_level_percent": {"Ni 3d": 59, "Co 3d": 23, "Cu 3d": 4, "the rest": 14}, "states_at_the_fermi_level_per_eV_per_atom_of_its_element": {"Co 3d": 0.97, "Ni 3d": 0.84, "Cu 3d": 0.12}}, "structure": {"cell": {"a": 2.469, "c": 67.196}, "sites": [["Co", "6c", 0, 0, 0.4549], ["Ni", "6c", 0, 0, 0.0918], ["Ni", "6c", 0, 0, 0.1818], ["Ni", "6c", 0, 0, 0.3638], ["Cu", "3a", 0, 0, 0], ["Cu", "6c", 0, 0, 0.2724]], "relaxed_in": "r²SCAN", "starting_structure": "a calculated one from the Alexandria database"}, "ground_state": {"method": "r²SCAN", "program": "our DFT code", "energy_above_hull_meV_per_atom": 34, "magnetic_order": "ferromagnetic", "kind_of_order_is_decided_in_this_method": false}, "notes_on_the_results": {"notes": ["Within 1.5 eV of the Fermi level the density of states, per eV and atom and averaged over about 0.1 eV, is highest (2.47) at −1.30 eV. Within 1.5 eV of the Fermi level it is lowest (0.32) at the upper end of that range.", "The remaining notes are on the crystal's structure and ground state.", "The magnetic order is undecided, since the lowest states are too close to rank with confidence."]}, "run_times": {"this_property": ["Our DFT code, r²SCAN single point with density of states (11 atoms, 16×16×16 k-mesh, 30×30×30 k-mesh for the density of states, spin-polarised): 7.8 min on 16 vCPUs (AMD EPYC)."]}}